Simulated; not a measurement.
{"formula": "Bi2CuSbO6", "space_group": "P2_1/c", "property": "large polarons", "method": {"name": "r²SCAN, by Fröhlich's model and Feynman's solution of it, from the band masses, the Born charges and the vibrations at Γ", "program": "dft", "known_error": "In our tests on six simple semiconductors and halides, the electrons' coupling lay within 20% of the value that follows from measurements in five (listed by Devreese, arXiv:cond-mat/0004497) and was half of it in CuCl (whose measured phonon we took from memory), and holes, edges of d or f bands and compounds of Pb, Bi or Po weren't tested."}, "notes": ["Spin–orbit coupling is left out. Where an edge is made of the levels of Bi or Sb, other than s levels, it can change that carrier's mass severalfold, and the other values change with the mass.", "Masses are in electron masses, at the polar phonons' energy from each band edge, and α is the Fröhlich coupling. The model leaves out short-range forces, which can trap a carrier whatever its α.", "Here k is in the reciprocal vectors of the cell that is given.", "The remaining notes are on the crystal's structure and ground state.", "r²SCAN binds monovalent Cu in oxides too weakly against divalent Cu and the metal, by about 0.1 eV for each Cu atom in our test against measurement. So it makes Cu₂O unstable against CuO and Cu, though the real one is stable.", "r²SCAN puts Cu's and Ag's filled d levels too high, so such a compound's gap is typically 0.8 to 1.5 eV too narrow, and can close.", "With spin–orbit coupling a gap in r²SCAN is usually too narrow, so it needn't be nearer the real one than the gap without."], "structure": {"cell": {"a": 5.828, "b": 6.482, "c": 9.003, "beta": 126.53}, "sites": [["Bi", "4e", 0.257, 0.0576, 0.756], ["Cu", "2a", 0, 0, 0], ["Sb", "2d", 0.5, 0, 0.5], ["O", "4e", 0.1549, 0.1194, 0.4582], ["O", "4e", 0.3316, 0.7179, 0.4405], ["O", "4e", 0.362, 0.0478, 0.2347]], "relaxed_in": "r²SCAN", "starting_structure": "a calculated one from the Alexandria database"}, "values": {"electron_frohlich_coupling": 3.05, "electron_polaron_binding_meV": 122, "electron_polaron_mass_m_e": 1.9, "hole_frohlich_coupling": null, "hole_polaron_binding_meV": null, "hole_polaron_mass_m_e": null, "mean_longitudinal_polar_phonon_meV": 38}, "ground_state": {"method": "r²SCAN", "program": "dft", "energy_above_hull_meV_per_atom": 99, "magnetic_order": "none"}, "notes_on_the_results": {"notes": ["ε∞ is 6.13 and ε₀ is too large to be sure of, and 1/ε∞ − 1/ε₀, as a mean over directions, is 0.146. The longitudinal polar modes that screen most lie between 11 and 79 meV. One mean stands for them only roughly.", "Electrons, at a point near k = (0.5, 0.43, 0): the conductivity mass is 0.90, and α uses ⟨√m⟩² = 1.0. Summed over the polar modes, α is 3.05, and with a mean phonon of 38 meV the length √(ħ/2mω) is 9.8 Å. The polaron is bound by 122 meV, and its mass is 1.9. With the band's anisotropy, the coupling adds to the polaron's mass, to first order, as α = 3.44 would in a round band. By direction and band, the masses run from about 0.63 to 2.6 or more, so one mass stands for them only roughly.", "Holes, at a point near k = (0.18, 0, −0.22): the conductivity mass is 6.4, and α uses ⟨√m⟩² = 5.8. Summed over the polar modes, α is 7.23, and with a mean phonon of 38 meV the length √(ħ/2mω) is 4.1 Å. The polaron is bound by 324 meV, and its mass is 110. The polaron's binding and mass are unsure, since so strongly coupled a carrier may well trap itself and hop, which a large polaron's model doesn't describe. None of these numbers for the holes counts as a value, since in r²SCAN another valley at the zone-boundary point k = (0.5, 0.5, −0.5), or a flat stretch of the band, lies within 0.05 eV of their edge, and the model leaves that out.", "Each band within 0.12 eV of an edge is calculated out to 0.4 Å⁻¹ from it, and interpolated smoothly between the calculated directions. The conductivity mass is from the carriers' mean squared speed in those bands, by Boltzmann's weights. Their kT is set to two fifths of the phonons' energy, so that a parabolic band's current would be carried at that energy.", "For the coupling and the range of masses, a band is taken as a parabola in each direction, which understates α and the polaron's mass where it flattens further out. Where it doesn't reach the phonons' energy, the parabola is fitted where it comes nearest to that, and is rough. In the coupling, a split-off band counts by its Boltzmann factor at 300 K, or is left out if it's over 0.04 eV away and flat in some direction. A polaron's mass is the conductivity mass times the factor that Feynman's whole solution gives for the ellipsoid that best fits its band."]}, "run_times": {"this_property": ["r²SCAN DFPT Γ-point phonons, permittivity and Born charges with their ground state (20 atoms, 54 k-points, further k-points of its own for the field's response): 2.1 min on 16 vCPUs (Intel Xeon).", "r²SCAN DFPT Γ-point phonons with their ground state (20 atoms, 224 k-points): 2.3 min on 16 vCPUs (AMD EPYC).", "r²SCAN single point with band energies, 2 runs (20 atoms, 36 k-points, bands at 196 k-points): 26 to 33 s each on 16 vCPUs.", "r²SCAN single point with band energies, 3 runs (20 atoms, 36 k-points): from 8 s (bands at 5 k-points) to 13 s (bands at 15 k-points) on 4 vCPUs (AMD EPYC), summing to 29 s.", "Together these used 88 vCPU-minutes."]}}